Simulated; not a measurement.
{"title": "HBr turning NH₂ into NH₃, on AlN(10-10), with one NH₂ on each top Al and one H on each top N", "sort": "an anion's removal by an acid", "process": "chemical etching, by neutral molecules or atoms in a vacuum, with no ions, light or solvent", "equation": "*Al + *NH₂ + HBr(g) → *Al–Br + NH₃(g)", "notation": "A star marks an atom that is bound to the rest of the solid, a dot a dangling bond, and (g) one molecule or atom in the gas.", "surface": "AlN(10-10), with one NH₂ on each top Al and one H on each top N.", "molecules": ["HBr, hydrogen bromide"], "series": [{"series": "A molecule parts over two of the surface's atoms (the proton's relay: none; the surface: AlN(10-10), with one NH₂ on each top Al and one H on each top N; the atoms to which its halves are drawn: Al and NH₂)", "what_changes": "the etchant", "here": "HBr"}, {"series": "A molecule parts over two of the surface's atoms (the etchant: HBr; the proton's relay: none; the atoms to which its halves are drawn: a cation and NH₂)", "what_changes": "the surface and its site", "here": "AlN(10-10), with one NH₂ on each top Al and one H on each top N; Al and NH₂"}], "method": {"slab": "The slab was cut from the bulk crystal, with 4 bilayers and the same ending on its back. That and the lowest 2 bilayers are held. The best arrangements from annealing with the learned potential PET-MAD-S were at most 0.01 eV lower in DFT. For this record DFT relaxed all but the 72 held atoms of the slab's 144 (Al₄₈N₆₀H₃₆), in a periodic cell of 10.56 by 9.95 Å at 118° (0.93 nm²) that is 27.5 Å high. The cell's sides and the held atoms' places were set beforehand, with our DFT code, another plane-wave PAW code.", "dft": "Plane-wave PAW DFT in VASP 6.6.1, with a cutoff of 500 eV, the Γ point alone, Gaussian smearing of 0.01 eV and a dipole correction. Each gas is one molecule in a box, at the same cutoff. The PAW datasets are VASP's Al, Br_GW, H_GW and N_GW_new, whose projectors are applied in real space on slabs. Structures were converged on r²SCAN+rVV10's own forces, to 0.03 eV/Å unless a doubt says otherwise, by our optimiser, in which a learned potential only chooses the next point. Each energy is then a single point from a fresh start, with its total moment held at a whole number. Where a closed shell on a slab had orbitals that polarise easily, or a narrow gap, a start with opposed moments was tried too, and a triplet if that won, if the gap was narrow or, in r²SCAN+rVV10, if one atom had filled and empty levels close together. A molecule with a small gap was tried at other total moments. Other methods began from r²SCAN+rVV10's moments, and on a slab kept an open shell's total. The lowest state is given, and that search can miss a lower one. The values in HSE06-D3(BJ), rev-vdW-DF2 and RPBE are such single points on r²SCAN+rVV10's structures, and not those methods' own minima or saddles. RPBE has no dispersion term, so can put a state that dispersion binds, as it does a large adsorbed molecule, far too high. Short launches in RPBE start each run, seed its spins, and print the charges of r²SCAN+rVV10's orbitals, which they then hold still. Their energies and forces, of which VASP can warn, aren't used. HSE06's exact exchange is on VASP's coarser grid (PRECFOCK = Fast), which by an estimate puts about 1% of such cases off by 0.02 to 0.05 eV, or over 10% of a small value.", "search": "Paths were searched with the potential PET-MAD (PET-MAD-S 1.6, learned from r²SCAN without spin), with D3(BJ) added. From 3 choices of reacting atoms it relaxed 128 poses with the bonds half made, tried to climb from 14 of them to saddles, and drove the bonds from 16 other starts, and found 16 paths, repeats included. The choices were of these sorts: over two bonded atoms; over two atoms that aren't bonded. 2 of the lowest paths were then tried in DFT. The record gives one that runs downhill from the gas if there is one, and otherwise the lowest, preferring those without side reactions. A lower path, or another reaction altogether, may exist. Any barrier between the gas and the path's start wasn't searched for in DFT. Beside those counts, a second search from 32 new starts, with another learned potential, offered DFT one further path. The lowest product was also sought by a second search, from new starts.", "zero_point_terms": "They are harmonic, from the vibrations of 17 atoms at and around the reacting bonds, with all the others held. DFT's are from central differences of 0.03 Å, which soften the turning of an X–H, so that a free H₂'s or HF's reads up to about 200i cm⁻¹. "}, "known_errors": ["This sort of step hasn't been checked against measurements. Where 17 saddles from the same search were set against experiments, mostly for small molecules on silicon and metals, r²SCAN+rVV10's energy from the gas was off by 0.38 eV on average (70% of their mean size), and too low in 16. These checks, and any counts of repeated searches, are from calculations in our DFT code, another code. The quickest 26 of 28 steps that were searched afresh in both codes had the same sort of outcome, though in one a search found only a part of the path. Their r²SCAN+rVV10 barriers and other energies differed by a mean 0.018 eV (under 2%), and by at most 0.05 eV but for two reaction energies (0.13 and 0.28 eV), whose searches probably found different products. The other 2 weren't compared.", "In a random 44 steps with a whole barrier, a harder search from another seed moved that by a mean 0.04 eV (3%), and lowered no highest saddle by over 0.05 eV, but in two it found only a barrier 0.3 or 0.5 eV (5 or 48%) higher. Of eight with a partial or stray path, it lowered one by 1.05 eV (75% of those barriers' mean). Of 11 with no barrier, it gave a saddle in one. ", "Energies are electronic ones, extrapolated to no smearing, with no zero-point, thermal or entropy terms and no spin–orbit coupling. They hold for this slab and coverage, and the slab's size wasn't varied for this case."], "doubts": ["Some of these results are doubtful; see the notes after them."], "reacting_bonds": {"mechanism_searched": "The molecule's Br goes to Al. Its H goes to NH₂, which leaves as NH₃.", "site_and_mechanism": "over two atoms that aren't bonded", "bonds_to_form": ["Al85–Br145", "N112–H146"], "bonds_to_break": ["Br145–H146"], "bonds_free_to_break_or_stay": ["N112–Al90"]}, "outcome": "No saddle was found, and the barrier is unknown. A rough scan of the bonds' lengths rose 0.19 eV above both the path's start and the products apart.", "values": [{"quantity": "barrier", "definition": "No saddle was found, in r²SCAN+rVV10. The other methods didn't test that.", "eV": null}, {"quantity": "reaction energy", "definition": "The energy of the products apart less that of the reactants apart. It's negative where the step releases energy. The surface after was relaxed from this path's end, and may not be in its lowest form.", "eV": {"r²SCAN+rVV10": -0.85, "HSE06-D3(BJ)": -1.0, "rev-vdW-DF2": -0.81, "RPBE": -0.75}, "agreement": "The slab's 3 methods with dispersion agree on the sign, and span 0.19 eV, or 22% of r²SCAN+rVV10's value. RPBE, without dispersion, has the same sign as r²SCAN+rVV10.", "zero_point_term_to_add_eV": {"r²SCAN+rVV10": 0.09}}, {"quantity": "reaction energy to the lowest product found", "definition": "The same equation's energy, to the lowest product of a separate search over sites and conformers, which a learned potential proposed and DFT relaxed. No path to that product was calculated. This case's series take this value. Its route or site: over two bonded atoms. In it Al85 is bonded to N81, N91, N79 and Br145; Br145 is bonded to Al85.", "eV": {"r²SCAN+rVV10": -0.96, "HSE06-D3(BJ)": -1.11, "rev-vdW-DF2": -0.92, "RPBE": -0.85}, "agreement": "The slab's 3 methods with dispersion agree on the sign, and span 0.19 eV, or 20% of r²SCAN+rVV10's value. RPBE, without dispersion, has the same sign as r²SCAN+rVV10."}], "states": {"about": "All of these are r²SCAN+rVV10's, unless a key names another method. An atom's number is its place in the cell, and a bonded neighbour is any atom within about 1.3 times the sum of the covalent radii, which at a saddle can be a mere contact. Energies count from the surface before the step, with any arriving gas far away. Stiff vibrations are the harmonic ones above 1300 cm⁻¹, of the atoms around the reacting bonds alone. A slab's gap and edges are those of the whole thin slab at its k-points, surface states and underside included, so they aren't the material's own. Where a molecule has no bound empty level, its LUMO is a state of its box. The dipole is the whole cell's, and is positive where its positive end is on top. Bader's charges are from VASP's smooth valence density, in basins that critic2 found, and in tests lay up to 0.23 e from those of our DFT code (about 6% of Si's, and 10% of H's). ", "in_order": [{"state": "the surface before the step", "is": "a minimum", "lengths_Å": {"N112–Al90": 1.83}, "stiff_vibrations_per_cm": [1561, 1579, 3287, 3306, 3445, 3460, 3554, 3556], "bonded_neighbours_Å": {"Al85": "N97 1.83, N81 1.89, N91 1.90, N79 1.90", "Al90": "N112 1.83, N79 1.89, N96 1.90, N84 1.90", "N112": "H114 1.01, H113 1.02, Al90 1.83"}, "bader_charges_e": {"Al85": 2.42, "Al90": 2.42, "N112": -1.64}, "gap_eV": {"r²SCAN+rVV10": 4.14, "HSE06-D3(BJ)": 4.91}, "band_edges_from_the_vacuum_eV": {"r²SCAN+rVV10": {"highest_filled": -5.28, "lowest_empty": -1.14}, "HSE06-D3(BJ)": {"highest_filled": -5.93, "lowest_empty": -1.01}}, "dipole_e_Å": 0.0}, {"state": "the arriving gas", "is": "a molecule of HBr", "lengths_Å": {"Br145–H146": 1.42}, "stiff_vibrations_per_cm": [2650], "bonded_neighbours_Å": {"Br145": "H146 1.42", "H146": "Br145 1.42"}, "bader_charges_e": {"Br145": -0.13, "H146": 0.13}, "homo_lumo_gap_eV": {"r²SCAN+rVV10": 6.77, "HSE06-D3(BJ)": 7.31}}, {"state": "the path's start", "is": "a minimum", "energy_eV": -1.51, "lengths_Å": {"Al85–Br145": 4.34, "N112–H146": 1.06, "Br145–H146": 2.13, "N112–Al90": 1.93}, "bonded_neighbours_Å": {"Al85": "N97 1.83, N81 1.89, N91 1.90, N79 1.91", "Al90": "N79 1.86, N84 1.86, N96 1.88, N112 1.93", "N112": "H113 1.03, H114 1.03, H146 1.06, Al90 1.93", "Br145": "none", "H146": "N112 1.06"}, "bader_charges_e": {"Al85": 2.42, "Al90": 2.41, "N112": -1.55, "Br145": -0.75, "H146": 0.49, "sum over the atoms from the gas": -0.26}, "gap_eV": {"r²SCAN+rVV10": 3.55, "HSE06-D3(BJ)": 4.25}, "dipole_e_Å": -0.73}, {"state": "the path's end", "is": "no minimum, but the point to which the atoms were dragged", "energy_eV": -0.66, "lengths_Å": {"Al85–Br145": 3.0, "N112–H146": 1.02, "Br145–H146": 2.61, "N112–Al90": 1.98}}, {"state": "the surface after the step", "is": "a minimum", "lengths_Å": {"Al85–Br145": 3.88}, "stiff_vibrations_per_cm": [1543, 3276, 3382, 3527, 3616], "bonded_neighbours_Å": {"Al85": "N97 1.81, N81 1.89, N91 1.90, N79 1.91", "Al90": "N84 1.87, N79 1.87, N96 1.88, Br145 2.34", "Br145": "Al90 2.34"}, "bader_charges_e": {"Al85": 2.42, "Al90": 2.39, "Br145": -0.79}, "gap_eV": {"r²SCAN+rVV10": 4.04, "HSE06-D3(BJ)": 4.78}, "band_edges_from_the_vacuum_eV": {"r²SCAN+rVV10": {"highest_filled": -5.66, "lowest_empty": -1.61}, "HSE06-D3(BJ)": {"highest_filled": -6.32, "lowest_empty": -1.54}}, "dipole_e_Å": -0.27, "other_bonds_since_the_reactants": "Al90–Br145 formed"}, {"state": "the leaving gas", "is": "a molecule of NH₃", "lengths_Å": {"N112–H146": 1.01}, "stiff_vibrations_per_cm": [1662, 1666, 3450, 3571, 3575], "bonded_neighbours_Å": {"N112": "H113 1.01, H146 1.01, H114 1.01", "H146": "N112 1.01"}, "bader_charges_e": {"N112": -1.23, "H146": 0.42}, "homo_lumo_gap_eV": {"r²SCAN+rVV10": 6.21, "HSE06-D3(BJ)": 6.76}}]}, "structures": {"about": "Positions in Å of the reacting groups and the atoms that hold them, with the vacuum along +z. The minima and saddles are r²SCAN+rVV10's. The slab is periodic in its plane, so two bonded atoms may be printed a cell apart.", "the path's start": "N79 -3.23 6.07 16.58; N81 -0.50 7.52 16.61; N84 -5.98 4.60 16.59; Al85 -2.13 7.28 17.55; Al90 -4.87 5.83 17.44; N91 -3.03 8.95 17.44; N96 -5.76 7.49 17.44; N97 -1.98 6.66 19.27; N112 -4.64 5.32 19.28; H113 -3.64 5.20 19.51; H114 -5.22 4.51 19.54; Br145 -4.90 8.05 20.80; H146 -4.90 6.13 19.90", "the surface after the step": "N79 -3.24 6.06 16.62; N81 -0.49 7.52 16.61; N84 -5.97 4.60 16.62; Al85 -2.11 7.29 17.56; Al90 -4.89 5.86 17.48; N91 -3.02 8.95 17.43; N96 -5.77 7.52 17.41; N97 -1.71 6.69 19.22; Br145 -4.72 5.46 19.78"}, "notes_on_the_results": {"doubts": ["The path's start is a minimum at -1.51 eV in r²SCAN+rVV10, in which Br145–H146 parted already. No saddle was located for that, and the path covers only the way on from there."]}, "run_times": ["search for the step's paths with the learned potential PET-MAD and D3(BJ) (146 atoms): 2,589 s on 16 vCPUs (AMD EPYC).", "starts for a second search with the learned potential PET-MAD and D3(BJ) (146 atoms): 515 s on 8 vCPUs (AMD EPYC).", "searches for saddles and their ends with a learned potential, and not DFT (146 atoms): 37 s on one shared H100.", "single points on a second search's paths with the learned potential PET-MAD and D3(BJ) (146 atoms): 335 s on 4 vCPUs (AMD EPYC).", "r²SCAN+rVV10 relaxation in VASP, with the learned potential PET-MAD choosing the steps, 7 runs (142 to 144 atoms): 169 to 812 s each on 32 vCPUs (AMD EPYC, Intel Xeon).", "r²SCAN+rVV10 single point in VASP, after a rough start in RPBE, 9 runs (142 to 146 atoms): 180 to 746 s each on 32 vCPUs (AMD EPYC, Intel Xeon).", "r²SCAN+rVV10 relaxation of a molecule in VASP, with the learned potential PET-MAD choosing the steps, 3 runs (2 to 4 atoms): 61 to 98 s each on 8 vCPUs (AMD EPYC).", "r²SCAN+rVV10 single point of a molecule in VASP, after a rough start in RPBE, 3 runs (2 to 4 atoms): 85 to 98 s each on 8 vCPUs (AMD EPYC, Intel Xeon).", "r²SCAN+rVV10 search for saddles and their ends in VASP, with the learned potential PET-MAD choosing the steps (146 atoms): 5,038 s on 32 vCPUs (AMD EPYC).", "search for the lowest product with the learned potential PET-MAD and D3(BJ) (146 atoms): 410 s on 16 vCPUs (AMD EPYC).", "first guesses at the step's saddles with the learned potential PET-MAD and D3(BJ) (146 atoms): 585 s on 16 vCPUs (AMD EPYC).", "relaxations with a learned potential, and not DFT (142 atoms): 26 s on one shared H100.", "checks of the proposed structures with the learned potential PET-MAD and D3(BJ) (146 atoms): 54 s on 8 vCPUs (Intel Xeon).", "relaxations with the learned potential PET-MAD and D3(BJ) (142 atoms): 42 s on 8 vCPUs (Intel Xeon).", "rev-vdW-DF2 single point in VASP, after a rough start in RPBE, 4 runs (142 to 146 atoms): 104 to 195 s each on 16 vCPUs (AMD EPYC).", "RPBE single point in VASP, after a rough start in RPBE, 4 runs (142 to 146 atoms): 95 to 196 s each on 16 vCPUs (AMD EPYC).", "HSE06-D3(BJ) single point in VASP, after a rough start in RPBE, 4 runs (142 to 146 atoms): 212 to 654 s each on 32 vCPUs (AMD EPYC, Intel Xeon).", "rev-vdW-DF2 single point of a molecule in VASP, after a rough start in RPBE, 2 runs (2 to 4 atoms): 32 to 36 s each on 8 vCPUs (AMD EPYC).", "RPBE single point of a molecule in VASP, after a rough start in RPBE, 2 runs (2 to 4 atoms): 15 to 20 s each on 8 vCPUs (AMD EPYC).", "HSE06-D3(BJ) single point of a molecule in VASP, after a rough start in RPBE, 2 runs (2 to 4 atoms): 23 to 29 s each on 8 vCPUs (AMD EPYC).", "r²SCAN+rVV10 force constants by finite differences in VASP, 3 runs (142 to 146 atoms): 3,288 to 5,026 s each on 32 vCPUs (AMD EPYC, Intel Xeon).", "r²SCAN+rVV10 force constants by finite differences in VASP, 2 runs (2 to 4 atoms): 238 to 635 s each on 8 vCPUs (AMD EPYC)."]}